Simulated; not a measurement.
{"formula": "K3MoO(SH)S3", "space_group": "Pmn2_1", "property": "lattice thermal conductivity", "of": {"temperature_K": 600}, "method": {"name": "the phonons' Boltzmann equation with three-phonon, four-phonon and isotope scattering, and wave-like tunnelling between branches, on forces from r²SCAN+rVV10", "program": "The DFT code, phono3py 4.13 and FourPhonon 1.3, with our own scripts for the force constants", "known_error": "In our tests near 300 K, some in PBEsol, crystals that were too anharmonic for this method or had imaginary modes came out at 0.3 to 4 times the measured value."}, "notes": ["The crystal is taken as perfectly ordered, and any mixing of its elements on one kind of site, as in a solid solution, would usually lower the conductivity, and greatly if their masses differ widely.", "An element's sites are numbered in the order in which the structure lists them.", "Wavevectors q are in the reciprocal axes of the conventional cell.", "The remaining notes are on the crystal's structure and ground state.", "The gap in r²SCAN+rVV10 is typically 20 to 30% too narrow, by our tests."], "caution": "Some of these results are doubtful; see the notes after them.", "structure": {"cell": {"a": 9.506, "b": 6.329, "c": 8.021}, "sites": [["K", "2a", 0, 0.0014, 0], ["K", "4b", 0.229, 0.6087, 0.2578], ["Mo", "2a", 0, 0.9964, 0.5101], ["O", "2a", 0, 0.8694, 0.3184], ["H", "2a", 0, 0.593, 0.8258], ["S", "2a", 0, 0.3423, 0.4796], ["S", "2a", 0, 0.4985, 0.9764], ["S", "4b", 0.1883, 0.8993, 0.6515]], "relaxed_in": "r²SCAN+rVV10", "starting_structure": "a calculated one from the Materials Project"}, "values": {"conductivity_W_per_m_K": null}, "ground_state": {"method": "r²SCAN+rVV10", "program": "dft", "energy_above_hull_meV_per_atom": 0, "magnetic_order": "none"}, "notes_on_the_results": {"notes": ["The conductivity isn't settled, since the calculation gives its phonons a mean width of 23.0% of their frequencies, counting none as over 100%, which is too wide for the method, whose limit is 8%. That width may be the method's error, since the crystal has stiff bonds, with phonons up to 2627 cm⁻¹, and where such bonds swing, as in a molecular ion, this method can overstate four-phonon scattering. Without four-phonon scattering, whose calculated rates are unsure once they are so high, the mean width would be 6.0%. The fitted force constants give no imaginary phonon.", "The solution itself came to 0.57 W/(m K), as a mean over directions. That and the figures below may be far off, and count as no values. In our tests, crystals that were too anharmonic mostly came out at 0.4 to 0.9 times their measured conductivities, but CuI at 4 times. The force constants were fitted to the forces in 70 randomly displaced supercells, with Born charges found by perturbation theory with r²SCAN.", "By direction, the solution came to 0.48 W/(m K) along a, 0.52 along b and 0.70 along c.", "The heat capacity is 1.61 MJ/(m³ K). In displacements as large as classical thermal motion's, the cubic forces are 29% of the harmonic ones. The strongest bonds set that figure, which says little of a loosely held atom. Over all the modes, most of which carry little heat, the phonons' widths are on average 23.0% of their frequencies, and would be 6.0% without four-phonon scattering. Four-phonon collisions make 35% of the scattering of those that carry the heat.", "Half of the heat is carried by phonons below 35 cm⁻¹, and nine tenths below 98, in a spectrum that reaches 2627 and whose widest gap runs from 897 to 2627. Half is carried by free paths of over 3.6 nm, in modes that hold 0.72% of the heat capacity. Half is carried by phonons that are faster than 2.0 km/s, and half by those that live longer than 1.6 ps. These medians follow whichever modes still carry the heat, so more scattering can raise them.", "By frequency, in steps of 20 cm⁻¹ from zero, the shares of the heat are 18, 41, 20, 6, 7, 4 and 2%, with 4% above 140. By branch, counted from the lowest at each wavevector, the first 6 carry 26, 23, 25, 4, 2 and 1%, and the other 54 together 20%.", "These are the 8 modes with the largest shares of the heat on this mesh of 315 wavevectors, each with its number of equivalent wavevectors, its frequency, speed and lifetime, and their joint share: branch 3 at q = (0, 0, 1/7), ×2, 22 cm⁻¹, 3.7 km/s, 6.1 ps, 4.0%; branch 3 at q = (0, 1/9, 1/7), ×4, 31 cm⁻¹, 3.5 km/s, 3.5 ps, 3.6%; branch 3 at q = (0, 1/9, 0), ×2, 23 cm⁻¹, 3.7 km/s, 4.4 ps, 2.9%; branch 1 at q = (1/5, 1/9, 1/7), ×8, 22 cm⁻¹, 2.3 km/s, 3.2 ps, 2.6%; branch 3 at q = (1/5, 0, 1/7), ×4, 36 cm⁻¹, 3.5 km/s, 2.1 ps, 2.4%; branch 2 at q = (1/5, 0, 1/7), ×4, 19 cm⁻¹, 2.2 km/s, 5.1 ps, 2.3%; branch 1 at q = (0, 0, 1/7), ×2, 12 cm⁻¹, 2.1 km/s, 11 ps, 2.3%; branch 3 at q = (1/5, 1/9, 0), ×4, 35 cm⁻¹, 3.5 km/s, 2.0 ps, 2.2%. The modes nearest Γ also stand for the longer waves that the mesh misses, so their shares, and those of the lowest frequencies, depend on the mesh. The four-phonon rates are sampled at random, so the lifetime and share of a mode that is scattered mostly that way can be far off.", "It would be 27% higher without four-phonon scattering, the same with one isotope of each element, and the same by relaxation times. Tunnelling between modes gives 66% of it, or 0.38 W/(m K), which is left out of the shares of the heat above. Our own correction for the longest sound waves, which phono3py's mesh samples poorly, gives 5% of the conductivity. In grains of 100 nm, whose walls scatter every phonon, it is 0.55 W/(m K), or 96% as much. That includes 0.38 W/(m K) of tunnelling, which was calculated again with the walls' scattering added to the modes' widths. Of the heat in those grains, tunnelling aside, half is carried below 36 cm⁻¹ and nine tenths below 99, and the lowest three branches carry 72%. With tunnelling, the conductivity within such a grain is 0.47 W/(m K) along a, 0.51 along b and 0.69 along c. Tunnelling isn't calculated again for the mean values without four-phonon scattering and with one isotope of each element, but is held at 0.38 W/(m K).", "By the fitted force constants, the lowest optical mode at Γ is 52 cm⁻¹, with 33% of its kinetic energy on S (23% on S1), 33% on K (20% on K2 and 12% on K1), 21% on Mo and 13% on O; and the lowest mode of the waves that double the cell, at q = (1/2, 0, 0), is 37 cm⁻¹, moving the atoms mostly along b, with 35% of its kinetic energy on S (16% on S3 and 11% on S1), 32% on K (21% on K2 and 11% on K1) and 27% on Mo. Under 40 cm⁻¹ the fit can be off by tens of cm⁻¹, and can hide a weak instability. A mode can be low because its atoms are heavy, so these shares needn't show which atom is held most loosely.", "At 600 K its phonons are strongly damped. Heat then also shifts their frequencies, which is left out, and can change the value by a third or more. The widths and the four-phonon share may be too high, and the conductivity too low, since the crystal has stiff bonds, with phonons up to 2627 cm⁻¹, and where such bonds swing, as in a molecular ion, this method can overstate four-phonon scattering. Hydrogen's zero-point motion is large, and its effect on the force constants is left out. In our test, r²SCAN gave LiH 1.5 times its measured conductivity, and NaH 3 times a pressed pellet's.", "A separate calculation of its harmonic spectrum, by frozen waves, found no imaginary mode at its own wavevectors."]}, "run_times": {"this_property": ["Drawing of randomly displaced supercells: 2 s on 4 vCPUs (AMD EPYC).", "r²SCAN+rVV10 single point, 74 runs: from 8 s (60 atoms, 2 k-points) to 33 s (100 atoms, 6 k-points) on 16 vCPUs (AMD EPYC), summing to 19 min.", "r²SCAN DFPT permittivity and Born charges with their ground state (20 atoms, 36 k-points, further k-points of its own for the field's response): 21 s on 16 vCPUs (AMD EPYC).", "phono3py and FourPhonon, phonon Boltzmann transport with three-phonon scattering and randomly sampled four-phonon processes, after a fit of force constants to given forces (20 atoms, 315 three-phonon q-points): 6.0 min on 16 vCPUs (AMD EPYC).", "Together these used 6.7 vCPU-hours."]}}